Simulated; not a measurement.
{"formula": "Ag3CuF7", "space_group": "Cm", "property": "magnetic moments under pressure", "method": {"name": "r²SCAN, from cells of slightly less and more volume with the shape and atoms relaxed, at 0 K", "program": "dft", "known_error": "In our tests of r²SCAN on three strongly magnetic metals, the net moment's fall with pressure was within 12% of the measured one in two of them, but three times too small in YFe₂, and in 29 crystals whose d ln m/d ln V was 1 or more, another meta-GGA found no magnetic order in half, and typically differed by a factor of two in the rest."}, "notes": ["The remaining notes are on the crystal's structure and ground state.", "Without a U, r²SCAN can turn an insulating oxide or halide with moments into a metal.", "r²SCAN can give a metal moments that are too large, or that the real one lacks, and can choose the wrong order."], "caution": "Some of these results are doubtful; see the notes after them.", "structure": {"cell": {"a": 7.937, "b": 7.114, "c": 6.066, "beta": 119.99}, "sites": [["Ag", "2a", 0, 0, 0], ["Ag", "4b", 0.0065, 0.2937, 0.4832], ["Cu", "2a", 0.4958, 0, 0.9735], ["F", "2a", 0.2978, 0, 0.0714], ["F", "2a", 0.6823, 0, 0.848], ["F", "2a", 0.9871, 0, 0.4017], ["F", "4b", 0.1242, 0.3082, 0.2207], ["F", "4b", 0.374, 0.1997, 0.7319]], "relaxed_in": "r²SCAN", "starting_structure": "a calculated one from the Alexandria database"}, "values": {"log_moment_slope_with_log_volume": null, "hydrostatic_bulk_modulus_GPa": null}, "ground_state": {"method": "r²SCAN", "program": "dft", "energy_above_hull_meV_per_atom": 47, "magnetic_order": "ferromagnetic", "kind_of_order_is_decided_in_this_method": false}, "notes_on_the_results": {"notes": ["Under pressure the cell's shape doesn't follow smoothly, so the numbers that follow may be far off, and don't count as results. With 2% less and more volume (steps of 0.02 in ln V), and the shape and atoms relaxed, in the same magnetic order, the pressure changes by +1.21 and −1.08 GPa, which is a bulk modulus of 57.3 GPa. Each 1% of volume changes a by 0.13%, b by 0.55% and c by −0.03%, and the angles too. The integral of the spin density's size, which is 0.29 μB per atom, changes by −0.06% when squeezed and by +0.07% when stretched, so d ln m/d ln V is 0.03. The net moment doesn't change.", "The remaining notes are on the crystal's structure and ground state.", "Started from a learned potential's guess instead, DFT relaxes the crystal into another form, with space group Cm and 13.21 Å³ per atom, which is 6 meV per atom lower, and which the energy above the hull doesn't count."]}, "run_times": {"this_property": ["r²SCAN relaxation in a fixed cell, 9 runs (11 atoms, 640 k-points, spin-polarised): from 58 s (2 steps) to 2.0 min (6 steps) on 16 vCPUs (AMD EPYC), summing to 13 min."]}}